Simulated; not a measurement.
{"property": "local vibrational modes of a defect", "host": "germanium", "formula": "Ge", "defect": "As on a site of Ge paired with Si on a site of Ge", "symbol": "As_Ge–Si_Ge", "charge": "+1", "space_group_of_the_host": "Fd-3m", "series": ["Local modes of Si on a site of Ge paired with another defect, in germanium", "Local modes of As_Ge–Si_Ge in germanium, by charge", "Local modes of As_Ge–Si_Ge(+1) across hosts"], "method": "Every value is calculated by DFT, and not measured, in the plane-wave PAW program VASP 6.6.1, and is in the meta-GGA r²SCAN unless it's under another method's name. The cell has 64 sites, on the measured lattice (at 298 K, doi:10.1107/S0021889875010965), with a shifted 2×2×2 k-mesh, a cutoff of 500 eV and the PAW files As_GW, Ge_d and Si. Its charge has a uniform background, and its forces no correction for that. Each run began with a rough one in PBEsol, from neutral atoms, whose mismatch in charge can set off a BRMIX warning there. The form and spin that it starts from were the lowest at this charge in HSE06, in a search of many sites, shapes and spins in our DFT code, on an earlier build, in which this charge is stable for some Fermi levels. That leaves out states whose carrier spreads into the host's bands. Such a search misses a lower form in about 4% of cases. r²SCAN relaxed that start, and moved the light atom (Si#1) by ±0.02 Å along three axes. The other force constants began as the perfect supercell's in r²SCAN, with guessed springs for new bonds. Those that a local mode needs were then calculated, by further moves along it, until at least 95% of it lay along calculated moves. That analysis is by our own code. To compare methods, r²SCAN, the screened hybrid HSE06 and the GGAs PBEsol and RPBE were each set to relax the defect in a cell of 64 sites with one k-point, and to move it there along the highest of those modes, up to three (only the highest of a degenerate set), allowing for a small change in their shape. All keep that one lattice. Each method's own would change its values. There is no dispersion term, spin–orbit coupling, temperature or zero-point expansion of the lattice.", "lab_check": "For modes of heavier atoms, r²SCAN passed a check against 45 measured lines in semiconductors, with none in an oxide. It found no mode for one. Its harmonic values of the rest were 2.0% off on average and 9% at worst, and its changes between defects in one host were 8% off, with the right sign in 269 of the 270 that were over 3%. HSE06 was about 2% off, and PBEsol and RPBE 3 to 4% too low. Over both H and heavier atoms, 45 isotope shifts were 4.6% off. Most of the measured lines were read in abstracts, reviews and tables, and no mode in a gap of the host's bands was among them.", "known_error": "No larger cell was tried in this host. In silicon, a cell of this size with this k-mesh mostly gave wavenumbers up to 3% lower than one of 216 sites, and another structure for H beside Pt or Ag. Harder PAW files at 950 eV changed 115 defects' modes by 0.5% on average and 7% at most. Moving every atom changed three defects' by at most 0.2%. A mode near a band's edge can count as local in one cell and not in another, and one can be missed if it's weakly localised, above all in a gap, or if it lies mostly on a displaced neighbour. Under 1,000 cm⁻¹ HSE06's values, which come from its forces, are now and then rough. ", "definitions": "A local mode here lies outside the perfect crystal's phonon bands (over 1% above their top, or in a gap and 2.5% clear of them), and has at least 30% of its kinetic energy on the light atoms and their neighbours. The defect's other atoms may have modes of their own, which are given apart, and only where they were calculated and lie over 2% above the bands. The point group is that of the atoms within about 3 Å of the defect, to 0.05 Å. Modes that it makes degenerate are given as one, at their mean, since the cell's shape and its k-points can split them, and can lower the point group too. Wavenumbers are harmonic unless they're called anharmonic, and are for each element's commonest isotope. Whether a mode shows in infrared absorption or Raman scattering isn't calculated. A light atom's force constants and own wavenumbers are with every other atom held, along its three principal axes, and aren't lines of a spectrum. Its quartiles are those of the wavenumbers among which its kinetic energy along that axis is shared once all atoms move. Inside the host's bands these are rough, since they rest mostly on the perfect crystal's force constants, and are no sharp lines. A small v is a vacancy.", "structure_in_r²SCAN": {"shape": "One Si lies on a 4-fold site of Ge, with 3 Ge at 2.41 Å and 1 As at 2.44 Å. One As lies on a 4-fold site of Ge, with 1 Si at 2.44 Å and 3 Ge at 2.51 Å. Those two atoms are 2.44 Å apart.", "point_group": "C3v", "atoms_Å": {"Si#1": "0.000 0.000 0.000", "Ge#2": "1.414 -1.382 1.382", "Ge#3": "-1.382 1.414 1.382", "Ge#4": "-1.382 -1.382 -1.414", "As#5": "1.406 1.406 -1.407"}, "largest_force_left_eV/Å": 0.006}, "electrons_in_r²SCAN": {"net_spin_μB": 0, "least_gap_within_one_spin_at_the_k_point_eV": 0.88, "energies_of_other_net_spins_above_it_unrelaxed_with_64_sites_and_one_k_point_eV": {"2 μB": 0.79}}, "top_of_the_host's_phonon_bands_in_r²SCAN": "297 cm⁻¹, from the force constants of a perfect cell of 216 sites.", "local_modes": [{"r²SCAN_wavenumber_cm⁻¹": 385, "degeneracy": 2, "split_in_this_cell_into_cm⁻¹": [385, 385], "lies": "30% above the host's phonon bands", "shares_of_its_kinetic_energy": {"Si#1": 0.8, "Ge#2": 0.06, "Ge#3": 0.06, "Ge#4": 0.06}, "isotopes_in_r²SCAN": [{"change": "³⁰Si in place of ²⁸Si at Si#1", "wavenumber_cm⁻¹": 375, "shift_cm⁻¹": -10.3}], "by_method_with_64_sites_and_one_k_point_cm⁻¹": {"r²SCAN": 386, "HSE06": 396, "PBEsol": 379, "RPBE": 389}, "methods'_range_as_%_of_their_mean": 4.2}, {"r²SCAN_wavenumber_cm⁻¹": 352, "degeneracy": 1, "lies": "19% above the host's phonon bands", "motion": "It mainly stretches As#5–Si#1.", "shares_of_its_kinetic_energy": {"Si#1": 0.78, "As#5": 0.12, "Ge#3": 0.03, "Ge#2": 0.03, "Ge#4": 0.03}, "moves_for_a_longest_of_1": {"Si#1": "-0.58 -0.58 0.58", "Ge#2": "-0.02 0.08 -0.08", "Ge#3": "0.08 -0.03 -0.08", "Ge#4": "0.08 0.08 0.03", "As#5": "0.14 0.14 -0.14"}, "changes_of_bonds_with_those_moves": {"Si#1–Ge#2": -0.43, "Si#1–Ge#3": -0.43, "Si#1–Ge#4": -0.43, "Si#1–As#5": 1.24}, "direction_of_Si#1's_move": "0° from a ⟨111⟩ direction", "isotopes_in_r²SCAN": [{"change": "³⁰Si in place of ²⁸Si at Si#1", "wavenumber_cm⁻¹": 343, "shift_cm⁻¹": -9.2}], "by_method_with_64_sites_and_one_k_point_cm⁻¹": {"r²SCAN": 349, "HSE06": 361, "PBEsol": 345, "RPBE": 354}, "methods'_range_as_%_of_their_mean": 4.4}], "light_atoms_in_r²SCAN": [{"atom": "Si#1", "neighbours_Å": {"Ge#2": 2.412, "Ge#3": 2.412, "Ge#4": 2.412, "As#5": 2.435}, "principal_axes": [{"axis": "0.75 -0.66 0.10", "force_constant_eV/Å²": 12.7, "own_wavenumber_cm⁻¹": 351, "quartiles_cm⁻¹": [380, 380, 380]}, {"axis": "0.32 0.49 0.81", "force_constant_eV/Å²": 12.7, "own_wavenumber_cm⁻¹": 351, "quartiles_cm⁻¹": [380, 380, 380]}, {"axis": "0.58 0.57 -0.58", "force_constant_eV/Å²": 10.5, "own_wavenumber_cm⁻¹": 320, "quartiles_cm⁻¹": [350, 350, 350]}]}], "bonds_by_method_with_64_sites_and_one_k_point_Å": {"mean from Si#1 to Ge#2, Ge#3 and Ge#4": {"r²SCAN": 2.412, "HSE06": 2.412, "PBEsol": 2.413, "RPBE": 2.407}}, "host_crystal": {"primitive_cell_Å": ["0.0000 2.8289 -2.8289", "-2.8285 -2.8288 0.0000", "0.0000 2.8289 2.8289"], "supercell_matrices": {"64 sites": [[2, 4, 2], [2, 0, 2], [2, 0, -2]]}}, "run_times": ["r²SCAN relaxation, force constants and local modes, in VASP, in the small cell, on a 2×2×2 k-mesh (64 atoms): 4,484 s on 32 vCPUs (AMD EPYC).", "r²SCAN relaxation and displacements, in VASP, in the small cell (64 atoms): 1,076 s on 16 vCPUs (AMD EPYC).", "HSE06 relaxation and displacements, in VASP, in the small cell (64 atoms): 2,638 s on 32 vCPUs (AMD EPYC).", "PBEsol relaxation and displacements, in VASP, in the small cell (64 atoms): 649 s on 16 vCPUs (Intel Xeon).", "RPBE relaxation and displacements, in VASP, in the small cell (64 atoms): 412 s on 16 vCPUs (AMD EPYC).", "r²SCAN single point at another spin, in VASP, in the small cell (64 atoms): 155 s on 32 vCPUs (Intel Xeon)."]}